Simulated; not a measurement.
{"material": "amorphous SiO₂/largely crystalline HfO₂ with an oxide layer of Ce, at 10.9×10¹⁴ cations/cm²", "family": "thinner and thicker dipole layers between amorphous silica and largely crystalline hafnia", "design": {"dopant": "Ce", "codopant": null, "share": 50, "cations": 12}, "added_cations_1e14_per_cm2": {"Ce": 10.88}, "method": "Learned potentials made this structure. NEP89 quenched the two films, and PET-MAD relaxed them, and then, with every mass set to 25 u, melted the middle of the stack at 5000 K, held it at 3200 K for 4.5 ps, cooled it to 1400 K in 9 ps and then to 100 K, and relaxed it. r²SCAN at 500 eV (PAW, Γ point, dipole correction) then relaxed it for up to 12 steps, towards 0.12 eV/Å. Atoms tagged 0 stayed where the potentials put them, and those tagged 2 moved as one body. The undoped stacks' and crystalline oxides' values were calculated beforehand in the DFT code, with the same PAW files. A threshold shift is the vacuum step of a blank, which is the same stack with a layer of HfO₂, less this stack's. The blank's layer has as many cations as this one. What HSE06 adds to the blank is taken from a blank with eight. No cell was tested for whether bonds still join the silica to the hafnia.", "check_against_measurements": "At this dose the method failed its check. With La, Al and Y, mean shifts from the blank were 0.37 V off, where predicting no shift gives 0.29, though the three came out in the measured order. From the stack with no layer, which wasn't the check's zero, they were 0.20 V off. The measured values were interpolated or scaled from other doses, and the other elements and quantities are unchecked at this one. No measured shift was compared for Ce.", "limits": "There is no silicon channel, gate metal or fixed charge, and the layer was put at the interface by hand. The potentials have no explicit long-range electrostatics. PET-MAD's energies favour large dipoles more than r²SCAN's do, so it probably exaggerates differences between layers. The slab's free faces can set its gap. The melt's height is fixed by an assumed volume for each oxide, which the added thickness mostly repeats.", "note": "This is one small glass. Its step scatters from glass to glass by 0.6 to 1.2 V, depending on the layer, so only the mean of many is a prediction. A state's shares are as the DFT code divides it among the atoms, and another division would give other shares.", "zero_of_the_shifts": "The blank only adds HfO₂ to HfO₂, which should shift nothing, yet its vacuum step lies 0.41 ± 0.05 V from that of the stack with no layer, for an unknown cause. So the zero of these shifts is unsure by about that much, and those from the blank were mostly more negative than the measured ones.", "threshold_shift_of_all_cells_V": {"mean": -0.742, "standard_error": 0.063, "cells": 125, "mean_from_the_stack_with_no_layer": -0.341}, "r2SCAN": {"vacuum_step_hafnia_less_silica_eV": -1.47, "slab_gap_eV": 1.442, "highest_filled_state_shares": {"O": 0.84, "Si": 0.02, "Hf": 0.0, "Ce": 0.15}, "lowest_empty_state_shares": {"O": 0.04, "Si": 0.0, "Hf": 0.0, "Ce": 0.96}, "threshold_shift_V": -0.216, "largest_force_left_eV_per_angstrom": 0.462, "dopants": {"Ce": {"effective_coordination_number": 4.49, "oxygen_bond_angstrom": 2.201, "share_of_its_oxygens_on_Si": 0.41, "share_of_its_oxygens_on_Hf": 0.24}}, "Si_O_Si_bridges": 41, "oxygens_on_one_Si": 14, "O_O_bonds": 0}, "structure_from_the_learned_potentials": {"cell_angstrom": [10.5, 10.5, 31.0], "elements": "O O O O O Si O Si O O O O Si O Si O Si O Si O O O O Si O Si Si Si O Si O O O Si O Si Si O Si Si O O Si O O Si O Si O O O O O O O Si Si O O O O Si O O O O O O Si O O Si O Hf O O O O Hf Hf O O Hf O O Hf O O Hf O Hf O O O O O Hf O Hf O O O O O O O Hf O O O Hf Hf Hf O O Hf O Hf Hf O O O Hf Hf Hf O O O O O O Hf Hf Hf O O Hf O O O O O O Hf O Ce Ce O Ce O Ce O O O O O O O O Ce O Ce O Ce O O O O O Ce O O O Ce Ce Ce O Ce O O", "tags": "000101110101011001100000000101101110000000101101110011000101111110111101122221211211221121212222121122221221211221121212221111222112111211111212111111111111111111111111111111111111", "positions_angstrom": [[1.98, 3.914, 7.87], [7.871, 2.614, 7.987], [5.545, 5.747, 6.492], [5.242, 8.044, 10.325], [4.013, 0.08, 5.911], [2.526, 0.76, 12.058], [3.623, 4.411, 10.529], [0.823, 2.838, 13.68], [9.98, 6.447, 5.11], [1.587, 4.152, 14.259], [4.756, 4.007, 8.259], [6.681, 0.713, 11.661], [0.583, 4.335, 8.599], [7.104, 9.788, 9.445], [3.627, 7.756, 10.247], [0.914, 9.46, 8.849], [7.845, 2.907, 6.372], [1.68, 0.776, 10.638], [2.146, 10.355, 9.404], [8.814, 4.104, 5.851], [8.344, 1.584, 5.537], [6.611, 7.559, 8.169], [1.002, 4.284, 5.456], [5.262, 9.753, 6.528], [1.362, 9.98, 6.335], [8.335, 0.04, 6.059], [10.143, 5.045, 5.95], [2.491, 4.358, 15.584], [5.351, 8.254, 5.904], [8.782, 3.555, 12.222], [7.174, 8.475, 17.046], [2.798, 0.661, 8.163], [3.997, 3.801, 15.506], [7.793, 10.465, 10.727], [1.98, 1.923, 13.015], [9.176, 7.733, 5.748], [5.084, 4.227, 6.69], [10.095, 8.07, 7.045], [2.203, 3.553, 6.282], [0.196, 9.522, 7.4], [6.27, 3.27, 6.122], [4.989, 9.603, 8.115], [5.445, 1.801, 11.679], [9.394, 0.018, 7.314], [8.802, 1.056, 10.047], [5.108, 4.151, 9.843], [2.123, 1.965, 5.976], [2.612, 5.622, 10.233], [8.426, 9.228, 11.52], [6.174, 5.289, 10.231], [6.756, 10.362, 6.399], [8.835, 9.25, 5.13], [3.26, 6.649, 9.077], [2.806, 6.855, 11.373], [10.26, 2.956, 8.772], [2.582, 0.539, 6.564], [6.294, 7.138, 6.621], [3.079, 9.232, 10.053], [7.734, 7.048, 5.94], [9.816, 7.03, 11.742], [8.505, 3.537, 10.582], [10.189, 8.725, 15.543], [8.108, 4.939, 12.71], [2.386, 9.812, 12.76], [4.076, 0.957, 11.643], [10.331, 5.324, 7.552], [5.601, 2.679, 10.329], [1.093, 5.125, 9.932], [8.802, 2.513, 9.343], [10.369, 3.376, 12.477], [3.7, 4.014, 5.873], [5.971, 8.751, 9.052], [5.369, 2.748, 12.974], [1.872, 7.289, 24.363], [5.37, 0.606, 25.89], [0.122, 0.919, 24.064], [5.369, 3.413, 25.828], [1.942, 2.295, 22.155], [8.873, 2.039, 24.358], [5.4, 1.034, 20.392], [0.161, 5.117, 20.162], [1.87, 0.606, 25.885], [3.65, 3.724, 21.758], [7.046, 5.435, 15.703], [5.374, 8.666, 25.836], [5.373, 7.29, 24.367], [5.392, 10.085, 21.958], [3.613, 5.19, 20.304], [3.623, 9.954, 25.462], [9.026, 8.428, 14.406], [0.124, 9.956, 25.46], [5.423, 6.216, 18.417], [3.622, 0.92, 24.07], [8.872, 5.853, 25.888], [5.367, 5.852, 25.89], [7.126, 8.698, 23.885], [2.03, 1.222, 20.303], [0.122, 6.172, 24.068], [8.727, 1.159, 20.435], [5.387, 7.59, 22.172], [1.87, 5.852, 25.883], [3.622, 6.173, 24.068], [1.868, 3.413, 25.823], [7.121, 6.174, 24.075], [8.897, 4.787, 21.985], [3.615, 3.442, 23.873], [0.119, 4.702, 25.452], [1.809, 1.222, 18.28], [0.122, 8.693, 23.882], [8.797, 6.299, 18.486], [0.135, 3.653, 21.743], [3.618, 4.703, 25.454], [5.371, 2.038, 24.361], [8.836, 2.301, 22.223], [1.805, 6.468, 18.571], [7.123, 9.956, 25.466], [5.372, 2.308, 22.154], [1.871, 2.038, 24.354], [7.106, 8.984, 21.748], [1.875, 8.664, 25.831], [8.87, 3.414, 25.826], [0.117, 3.444, 23.869], [1.918, 6.286, 20.581], [5.368, 6.318, 20.496], [0.076, 8.864, 21.834], [5.883, 3.397, 17.232], [7.12, 3.447, 23.875], [7.122, 0.924, 24.076], [8.874, 8.665, 25.84], [1.845, 4.802, 22.025], [9.434, 0.366, 18.732], [7.12, 4.703, 25.459], [7.105, 3.697, 21.775], [3.621, 9.014, 21.69], [8.838, 7.544, 22.273], [8.877, 0.607, 25.887], [8.885, 6.275, 20.578], [7.107, 10.332, 20.122], [7.139, 2.421, 20.172], [7.228, 7.669, 20.234], [3.659, 2.492, 20.109], [3.63, 8.696, 23.88], [1.87, 7.601, 22.196], [8.873, 7.292, 24.368], [7.163, 1.843, 15.487], [8.616, 8.79, 18.265], [6.748, 7.71, 14.909], [9.464, 3.734, 17.495], [8.26, 0.487, 14.215], [2.292, 5.883, 16.098], [7.618, 6.555, 11.358], [7.124, 5.107, 20.205], [1.589, 10.096, 21.499], [6.502, 9.694, 14.387], [0.028, 2.124, 14.922], [9.704, 10.172, 16.173], [1.742, 3.517, 16.834], [5.399, 4.849, 21.998], [2.844, 8.933, 16.984], [6.316, 3.517, 14.686], [3.666, 7.684, 20.19], [3.923, 2.102, 17.323], [5.183, 0.996, 18.376], [0.012, 8.765, 12.443], [8.04, 2.463, 13.144], [3.596, 0.826, 15.626], [3.649, 10.447, 20.266], [1.062, 8.682, 14.706], [6.467, 7.118, 12.852], [0.267, 5.512, 17.528], [10.018, 0.156, 13.036], [8.99, 10.101, 21.749], [10.403, 7.767, 20.197], [3.245, 9.468, 14.905], [7.165, 4.791, 17.817], [3.666, 7.182, 17.436], [0.099, 2.204, 20.285], [0.054, 1.791, 17.121], [10.125, 7.681, 16.781], [4.577, 7.744, 15.427]]}, "structure_after_r2SCAN": {"cell_angstrom": [10.5, 10.5, 31.0], "elements": "O O O O O Si O Si O O O O Si O Si O Si O Si O O O O Si O Si Si Si O Si O O O Si O Si Si O Si Si O O Si O O Si O Si O O O O O O O Si Si O O O O Si O O O O O O Si O O Si O Hf O O O O Hf Hf O O Hf O O Hf O O Hf O Hf O O O O O Hf O Hf O O O O O O O Hf O O O Hf Hf Hf O O Hf O Hf Hf O O O Hf Hf Hf O O O O O O Hf Hf Hf O O Hf O O O O O O Hf O Ce Ce O Ce O Ce O O O O O O O O Ce O Ce O Ce O O O O O Ce O O O Ce Ce Ce O Ce O O", "tags": "000101110101011001100000000101101110000000101101110011000101111110111101122221211211221121212222121122221221211221121212221111222112111211111212111111111111111111111111111111111111", "positions_angstrom": [[1.98, 3.914, 7.87], [7.871, 2.614, 7.987], [5.545, 5.747, 6.492], [5.177, 8.075, 10.323], [4.013, 0.08, 5.911], [2.385, 1.038, 11.998], [3.612, 4.525, 10.51], [0.752, 3.133, 13.671], [9.98, 6.447, 5.11], [1.559, 4.42, 14.259], [4.756, 4.007, 8.259], [6.24, 0.59, 11.371], [0.583, 4.335, 8.599], [7.282, 9.47, 9.653], [3.564, 7.846, 10.247], [0.914, 9.46, 8.849], [7.845, 2.907, 6.372], [1.444, 0.761, 10.646], [2.094, 10.41, 9.424], [8.814, 4.104, 5.851], [8.344, 1.584, 5.537], [6.611, 7.559, 8.169], [1.002, 4.284, 5.456], [5.262, 9.753, 6.528], [1.362, 9.98, 6.335], [8.335, 0.04, 6.059], [10.143, 5.045, 5.95], [2.497, 4.58, 15.57], [5.351, 8.254, 5.904], [8.662, 3.556, 12.131], [7.37, 8.634, 17.077], [2.798, 0.661, 8.163], [4.003, 4.05, 15.441], [7.663, 10.572, 10.81], [1.846, 2.256, 12.879], [9.176, 7.733, 5.748], [5.084, 4.227, 6.69], [10.095, 8.07, 7.045], [2.203, 3.553, 6.282], [0.196, 9.522, 7.4], [6.27, 3.27, 6.122], [4.989, 9.603, 8.115], [5.31, 1.888, 11.624], [9.394, 0.018, 7.314], [8.606, 1.144, 10.025], [5.09, 4.271, 9.822], [2.123, 1.965, 5.976], [2.567, 5.705, 10.216], [8.417, 9.772, 11.965], [6.11, 5.47, 10.111], [6.756, 10.362, 6.399], [8.835, 9.25, 5.13], [3.165, 6.762, 9.061], [2.753, 6.926, 11.37], [10.26, 2.956, 8.772], [2.582, 0.539, 6.564], [6.294, 7.138, 6.621], [3.041, 9.338, 10.148], [7.734, 7.048, 5.94], [9.512, 7.249, 11.631], [8.546, 3.714, 10.489], [10.352, 8.855, 15.552], [7.75, 4.75, 12.73], [2.54, 10.169, 12.852], [3.779, 1.446, 11.306], [10.331, 5.324, 7.552], [5.723, 2.931, 10.454], [1.07, 5.153, 9.927], [8.777, 2.581, 9.331], [10.212, 3.718, 12.58], [3.7, 4.014, 5.873], [5.989, 8.743, 9.072], [5.398, 2.515, 13.111], [1.971, 7.477, 24.373], [5.469, 0.794, 25.901], [0.221, 1.107, 24.074], [5.468, 3.601, 25.839], [2.05, 2.474, 22.17], [8.972, 2.227, 24.368], [5.492, 1.21, 20.382], [0.266, 5.335, 20.191], [1.969, 0.794, 25.896], [3.762, 3.891, 21.775], [7.086, 5.666, 15.739], [5.472, 8.854, 25.847], [5.472, 7.478, 24.377], [5.487, 10.266, 21.954], [3.733, 5.35, 20.314], [3.722, 10.143, 25.472], [9.143, 8.567, 14.465], [0.222, 10.145, 25.47], [5.514, 6.406, 18.437], [3.72, 1.108, 24.081], [8.971, 6.042, 25.898], [5.466, 6.04, 25.9], [7.225, 8.886, 23.896], [2.12, 1.407, 20.335], [0.22, 6.36, 24.078], [8.814, 1.363, 20.453], [5.495, 7.778, 22.182], [1.969, 6.041, 25.894], [3.72, 6.361, 24.078], [1.967, 3.601, 25.833], [7.22, 6.362, 24.085], [8.992, 4.974, 21.994], [3.714, 3.631, 23.883], [0.218, 4.89, 25.463], [1.882, 1.468, 18.317], [0.22, 8.881, 23.892], [8.893, 6.448, 18.485], [0.232, 3.848, 21.76], [3.717, 4.891, 25.464], [5.469, 2.226, 24.372], [8.92, 2.488, 22.236], [1.926, 6.641, 18.604], [7.222, 10.144, 25.476], [5.469, 2.492, 22.164], [1.969, 2.226, 24.365], [7.205, 9.169, 21.753], [1.974, 8.852, 25.842], [8.969, 3.602, 25.837], [0.216, 3.632, 23.88], [2.062, 6.443, 20.607], [5.479, 6.498, 20.516], [0.168, 9.034, 21.835], [5.9, 3.605, 17.176], [7.219, 3.635, 23.886], [7.221, 1.112, 24.087], [8.972, 8.853, 25.85], [1.956, 4.976, 22.043], [9.481, 0.645, 18.691], [7.219, 4.892, 25.469], [7.199, 3.88, 21.79], [3.715, 9.199, 21.698], [8.948, 7.718, 22.279], [8.975, 0.795, 25.898], [8.962, 6.455, 20.582], [7.213, 10.523, 20.142], [7.229, 2.612, 20.18], [7.331, 7.855, 20.239], [3.752, 2.669, 20.117], [3.729, 8.884, 23.891], [1.95, 7.777, 22.192], [8.972, 7.48, 24.378], [7.503, 2.349, 15.324], [8.796, 8.995, 18.306], [6.849, 7.891, 14.953], [9.566, 3.908, 17.56], [8.386, 0.641, 14.18], [2.325, 6.098, 16.112], [7.512, 6.588, 11.355], [7.221, 5.283, 20.213], [1.674, 10.271, 21.503], [6.65, 9.939, 14.486], [0.044, 2.362, 14.926], [9.962, 10.316, 16.201], [1.781, 3.721, 16.819], [5.503, 5.039, 22.02], [2.851, 9.126, 16.994], [6.278, 3.778, 14.612], [3.774, 7.856, 20.209], [3.968, 2.334, 17.346], [5.271, 1.201, 18.376], [0.032, 8.94, 12.466], [8.121, 2.155, 12.646], [3.52, 1.094, 15.687], [3.736, 10.627, 20.279], [1.194, 8.686, 14.67], [6.464, 7.202, 12.969], [0.347, 5.7, 17.587], [10.363, 0.232, 13.238], [9.102, 10.283, 21.728], [10.405, 8.024, 20.138], [3.282, 9.679, 14.938], [7.232, 4.959, 17.807], [3.753, 7.381, 17.452], [0.191, 2.393, 20.322], [0.124, 1.978, 17.108], [10.264, 7.828, 16.809], [4.67, 7.989, 15.521]]}, "run_times": ["melt and quench of 2 cells with the learned potential PET-MAD, 64 runs (180 atoms): 2,544 to 5,465 s each on 4 vCPUs (AMD EPYC, Intel Xeon).", "r²SCAN relaxation, 127 runs (180 atoms): 558 to 12,392 s each on 16 vCPUs (AMD EPYC, Intel Xeon).", "HSE06 single point, 4 runs (180 atoms): 775 to 987 s each on 16 vCPUs (AMD EPYC, Intel Xeon)."]}